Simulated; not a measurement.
{"formula": "Sc2Co12P7", "space_group": "P-6", "property": "a calculation that gave no result", "of": {"calculation": "a search for hops in a learned potential", "settings": {"ion": "Sc", "by": "interstitial"}}, "method": {"name": "a search for hops in a learned potential, for the crystal as relaxed in r²SCAN", "program": "UPET 0.3.1, and the DFT code"}, "notes": ["The remaining notes are on the crystal's structure and ground state.", "r²SCAN puts the magnetic metals Cr, Fe and Co too low in energy beside many of their compounds, so one that has been made can seem unstable, most of all where that element is among its competing phases.", "r²SCAN can give a metal moments that are too large, or that the real one lacks, and can choose the wrong order."], "structure": {"cell": {"a": 8.843, "c": 3.51}, "sites": [["Sc", "1a", 0, 0, 0], ["Sc", "1d", "1/3", "2/3", 0.5], ["Co", "3j", 0.1012, 0.3949, 0], ["Co", "3j", 0.3923, 0.2153, 0], ["Co", "3k", 0.0504, 0.77, 0.5], ["Co", "3k", 0.5351, 0.102, 0.5], ["P", "1e", "2/3", "1/3", 0], ["P", "3j", 0.0802, 0.6291, 0], ["P", "3k", 0.2578, 0.0421, 0.5]], "relaxed_in": "r²SCAN", "starting_structure": "a calculated one from the Materials Project"}, "ground_state": {"method": "r²SCAN", "program": "dft", "energy_above_hull_meV_per_atom": 1, "magnetic_order": "ferromagnetic"}, "notes_on_the_results": {"notes": ["No barrier is given for interstitial Sc, since the search in the learned potential failed to reach the saddle of a hop that may decide the barrier. So DFT had no sound path to calculate. The search ran in the learned potential PET-OMat, in a supercell of 63 atoms that repeats every 8.8 Å, with the crystal's lattice held. The interstitial and its saddles were then relaxed again in a cell of 189 atoms (13.8 Å), whose energies are given. The interstitial can rest in several forms. Form A is at (0.67, 0.33, 0.50), with 3 Co at 2.32 Å and 2 P at 2.54 Å. Form B, which is 0.25 eV higher, is at (0.55, 0.11, 0.50), with 4 Co at 2.29 to 2.63 Å and 5 P at 2.48 to 2.74 Å (1 atom of Co has moved 2.4 Å). Energies are counted from the interstitial's lowest form. The interstitial's lowest hop is one from form B to form B, of 3.51 Å along c, with its saddle at 4.24 eV. Of 12 candidate hops, 3 were followed to a saddle, and 2 of those proved to be several hops in a row. As the potential relaxes them, without DFT, the hops that it followed to a saddle cross the crystal along c at 4.24 eV, which is at best an upper limit. That figure doesn't count as a value. Halfway along, and roughly relaxed by the potential in the smaller cell, one hop whose saddle wasn't reached lies at 1.69 eV. The search broke down there, so that is no result. Every barrier, place, length and energy here, but the perfect crystal's, comes from structures that the learned potential relaxed and DFT didn't. Fixed settings of the search for hops, unless a run says otherwise: BFGS relaxes the defect's forms to 0.015 eV/Å or for 150 steps, whichever comes first. Each hop is first relaxed halfway along, in up to 5 of the roomiest ways past the atoms in between. Only hops that may bear on a barrier, and a few more, get a band, by one of those ways. Another way gets one only if its middle lies below that band's top, so a lower way can be missed. A band starts with 5 to 9 images between its ends, and has springs of 1 eV/Å² and the improved tangent. FIRE moves it to 0.3 eV/Å or for 25 steps, and then, with its top image climbing and looser limits for the others, to 0.04 eV/Å or for 80 steps. A band that passes a resting place is split there. A top image that hasn't settled is then moved on its own, by BFGS. A hop is given up if its ends relax to other places, if over 0.12 eV/Å is left on its top image, or if an atom jumps over 2.2 Å between images. In a larger cell BFGS relaxes each form and saddle to 0.01 eV/Å or for 110 steps, with a saddle kept from moving along its unstable mode, or along its band if none is found. It counts as lost there if its fastest atom's distance to one of its 4 nearest neighbours changes by over 0.3 Å. Any band still running 120 minutes into the search is stopped, and so is any relaxation at 180 minutes. Fixed settings of the denser bands in PET-OMat: up to 12 hops that still have no saddle, and may decide the easiest path or the barrier that was asked for, get such bands from two starts, and keep the lower. Those have 7 to 35 images between their ends, whatever number the run has set, and springs of 5 eV/Å². FIRE moves them whole for up to 250 steps, and only then do their top images climb, by BFGS. They are given up 220 minutes into the search, and in this potential the search's other two limits on time are 180 minutes longer than usual. Within one search, any second potential only recalculates the energies, with no atom moved, and its figures aren't given here."]}, "run_times": {"this_calculation": ["The learned potential PET-OMat, relaxations and nudged elastic bands for an interstitial's hops, then single points of the smaller cell in MACE-MPA-0 (64 atoms, at least 3 paths, minima and saddles relaxed again with 190 atoms): 2.0 h on 16 vCPUs (AMD EPYC)."]}}